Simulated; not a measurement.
{"series": "Added H atoms in amorphous In–Sn oxide (In:Sn = 5:1)", "what_changes": "the site", "about": "These values are gathered from the members' own records, and the series may have further members that aren't given here. A pair of members is compared in the methods that have both. The methods disagree on it if two put it in opposite orders, each by more than any stated margin, and it's otherwise too close to tell if one is within that margin. Signs are counted likewise. A percentage is null where the mean size is within the margin. Agreement between methods doesn't show that they're right.", "quantities": [{"quantity": "the level (+1/−1) from the conduction edge, in eV", "methods_and_checks": ["Plane-wave PAW DFT, in periodic amorphous cells of 52 to 72 metal atoms that a learned potential quenched and r²SCAN relaxed. r²SCAN found the structures, and the hybrids are single points there. DD-PBE0 has 1/ε∞ of exact exchange, and HISS is a double range-separated hybrid. \"HSE06, relaxed\" is no single point, but has each structure converged again in HSE06. At each charge DFT relaxed starting structures about the site, and for a full shell that stayed there a learned potential proposed more. The lowest form at the site was taken, which needn't be the lowest in the cell. Where hops were searched, it then settled, step by step, into any lower minimum that it reaches with its electrons kept, either over less than 0.2 eV or, if that minimum is no hop away, by a way no higher than its lowest hop. Values are for the settled form unless they say otherwise. H was searched throughout one sphere, of radius 3.5 Å about an O, so its forms lie at different places. At +1 it's a hydroxyl. At −1 it was searched as H⁻ on metal, and separately as a hydroxyl beside two electrons that metals trap within 4.2 Å of the H, and a level takes the lower of those in each method unless it says otherwise. That second search mostly began by drawing two metals together as the O between them made way, or by making room for a lone pair on any Sn, Sb or Ge. It had no learned potential, hops or settling, so how fast its form arises is unknown, and charge 0 wasn't started from it. A formation energy has the Fermi level at the conduction edge, counts O from ½O₂ and H from ½H₂ at rest, and has Kumagai and Oba's correction for a charge's images. A level (q/q′) is the Fermi level at which those charges tie. Levels are counted from the same method's conduction edge in the perfect cell, with its atoms at rest, so a negative one is in the gap and a positive one in the band. A site that has no such form, as one that traps nothing, has no value. A random sample of defects was repeated, across some tens of amorphous oxides of In or Sn with various other cations. From each method's conduction edge, 136 levels lay on average 0.53 eV higher in r²SCAN than in the RPA with G₀W₀'s edge, and 0.38 higher in HSE06 (20 and 14% of G₀W₀'s gap). DD-PBE0's and HISS's differed from the RPA's by 2 and 4% of it (root mean squares), though their gaps are 19 and 23% wider. None of those was a one-electron level, or that of a hydroxyl's own search. Shallow forms may ionise in a larger cell. Nothing that this method gives for defects in this film has been checked against measurements. Against six measured amorphous oxides with Sn or Mg, HSE06's gaps were on average 31% too narrow, and HISS's and DD-PBE0's 12 and 15% off (root mean squares). What follows is of the same method in oxides of In, Ga and Zn alone. We found no measured thermodynamic level or formation energy of this defect in an amorphous film, so those and their trends with composition are unchecked. r²SCAN and HSE06 make H a shallow donor in crystalline ZnO, In₂O₃ and β-Ga₂O₃, as H or muonium is observed to be, while DD-PBE0 and HISS put its (+1/−1) level 0.3 eV under β-Ga₂O₃'s conduction edge. In dense amorphous InGaZnO₄ each method makes the lowest H⁺ stabler than the lowest H⁻ up to the conduction edge, in all eight cells, and in HSE06 no neutral atom was stable at any of 58 sites, as measured carriers and muons imply. A hydroxyl beside two trapped electrons, which was searched after that check, is stabler than the cell's lowest H⁺ at the edge in one of them in DD-PBE0 and HISS, and in none in r²SCAN or HSE06. With no bar set, H⁻'s filled level there (at the 50 or so sites where it stood out from the valence band) was on average 27% shallower in HSE06 than a measured state that grows with H but may be OH's, and 3 to 6% deeper in HISS and DD-PBE0. Five of hydrogen's harmonic wavenumbers in crystalline ZnO and In₂O₃ were 5.3% from measured ones in r²SCAN (root mean square, with the stretches' anharmonicity taken out), which just misses our bar of 5%. HSE06's gap of amorphous InGaZnO₄ is 21% under measured ones, and DD-PBE0's and HISS's are 8 to 9% over."], "members": [{"member": "cell 1, site 142", "note": "Its trapped form is shallow in r²SCAN.", "r²SCAN": 0.51, "HSE06": 0.41, "DD-PBE0": 0.13, "HISS": 0.11, "HSE06, relaxed": 0.35}, {"member": "cell 1, site 144", "r²SCAN": 1.58, "HSE06": 1.47, "DD-PBE0": 1.2, "HISS": 1.13}, {"member": "cell 1, site 93", "note": "Its trapped form is shallow in r²SCAN.", "r²SCAN": 1.57, "HSE06": 1.39, "DD-PBE0": 1.12, "HISS": 1.09, "HSE06, relaxed": 1.35}, {"member": "cell 2, site 140", "note": "Its trapped form is shallow in r²SCAN.", "r²SCAN": 1.4, "HSE06": 1.23, "DD-PBE0": 0.97, "HISS": 0.88, "HSE06, relaxed": 1.17}, {"member": "cell 2, site 76", "note": "Its trapped form is shallow in r²SCAN.", "r²SCAN": 1.41, "HSE06": 1.22, "DD-PBE0": 0.95, "HISS": 0.84, "HSE06, relaxed": 1.17}, {"member": "cell 2, site 95", "r²SCAN": 1.28, "HSE06": 1.13, "DD-PBE0": 0.86}, {"member": "cell 3, site 115", "r²SCAN": 1.57, "HSE06": 1.38, "DD-PBE0": 1.1, "HISS": 1.03, "HSE06, relaxed": 1.31}, {"member": "cell 3, site 132", "r²SCAN": 0.84, "HSE06": 0.72, "DD-PBE0": 0.44, "HISS": 0.38, "HSE06, relaxed": 0.67}, {"member": "cell 3, site 96", "note": "Its trapped form is shallow in r²SCAN.", "r²SCAN": 1.61, "HSE06": 1.49, "DD-PBE0": 1.22, "HISS": 1.23, "HSE06, relaxed": 1.45}, {"member": "cell 4, site 110", "note": "Its trapped form is shallow in r²SCAN.", "r²SCAN": 0.84, "HSE06": 0.71, "DD-PBE0": 0.43, "HISS": 0.43}, {"member": "cell 4, site 136", "note": "Its trapped form is shallow in r²SCAN.", "r²SCAN": 0.82, "HSE06": 0.79, "DD-PBE0": 0.52, "HISS": 0.59}, {"member": "cell 4, site 73", "note": "Its trapped form is shallow in r²SCAN.", "r²SCAN": 1.31, "HSE06": 0.95, "DD-PBE0": 0.69, "HISS": 0.37, "HSE06, relaxed": 0.92}, {"member": "cell 5, site 115", "note": "Its trapped form is shallow in r²SCAN.", "r²SCAN": 1.74, "HSE06": 1.55, "DD-PBE0": 1.28, "HISS": 1.23, "HSE06, relaxed": 1.49}, {"member": "cell 5, site 128", "note": "Its trapped form is shallow in r²SCAN.", "r²SCAN": 1.53, "HSE06": 1.51, "DD-PBE0": 1.23, "HISS": 1.18, "HSE06, relaxed": 1.47}, {"member": "cell 5, site 86", "note": "Its trapped form is shallow in r²SCAN.", "r²SCAN": 1.31, "HSE06": 1.15, "DD-PBE0": 0.87, "HISS": 0.85, "HSE06, relaxed": 1.1}, {"member": "cell 6, site 109", "note": "Its trapped form is shallow in r²SCAN.", "r²SCAN": 1.52, "HSE06": 1.37, "DD-PBE0": 1.1, "HISS": 1.06, "HSE06, relaxed": 1.33}, {"member": "cell 6, site 113", "note": "Its trapped form is shallow in r²SCAN.", "r²SCAN": 1.36, "HSE06": 1.32, "DD-PBE0": 1.04, "HISS": 0.96, "HSE06, relaxed": 1.28}, {"member": "cell 6, site 135", "note": "Its trapped form is shallow in r²SCAN.", "r²SCAN": 1.4, "HSE06": 1.19, "DD-PBE0": 0.92, "HISS": 0.78, "HSE06, relaxed": 1.12}]}, {"quantity": "the level (+1/−1) from the conduction edge once each charge has made the most downhill of its lowest few hops, if any, in eV", "methods_and_checks": ["Plane-wave PAW DFT, in periodic amorphous cells of 52 to 72 metal atoms that a learned potential quenched and r²SCAN relaxed. r²SCAN found the structures, and the hybrids are single points there. DD-PBE0 has 1/ε∞ of exact exchange, and HISS is a double range-separated hybrid. \"HSE06, relaxed\" is no single point, but has each structure converged again in HSE06. At each charge DFT relaxed starting structures about the site, and for a full shell that stayed there a learned potential proposed more. The lowest form at the site was taken, which needn't be the lowest in the cell. Where hops were searched, it then settled, step by step, into any lower minimum that it reaches with its electrons kept, either over less than 0.2 eV or, if that minimum is no hop away, by a way no higher than its lowest hop. Values are for the settled form unless they say otherwise. H was searched throughout one sphere, of radius 3.5 Å about an O, so its forms lie at different places. At +1 it's a hydroxyl. At −1 it was searched as H⁻ on metal, and separately as a hydroxyl beside two electrons that metals trap within 4.2 Å of the H, and a level takes the lower of those in each method unless it says otherwise. That second search mostly began by drawing two metals together as the O between them made way, or by making room for a lone pair on any Sn, Sb or Ge. It had no learned potential, hops or settling, so how fast its form arises is unknown, and charge 0 wasn't started from it. A formation energy has the Fermi level at the conduction edge, counts O from ½O₂ and H from ½H₂ at rest, and has Kumagai and Oba's correction for a charge's images. A level (q/q′) is the Fermi level at which those charges tie. Levels are counted from the same method's conduction edge in the perfect cell, with its atoms at rest, so a negative one is in the gap and a positive one in the band. A site that has no such form, as one that traps nothing, has no value. A random sample of defects was repeated, across some tens of amorphous oxides of In or Sn with various other cations. From each method's conduction edge, 136 levels lay on average 0.53 eV higher in r²SCAN than in the RPA with G₀W₀'s edge, and 0.38 higher in HSE06 (20 and 14% of G₀W₀'s gap). DD-PBE0's and HISS's differed from the RPA's by 2 and 4% of it (root mean squares), though their gaps are 19 and 23% wider. None of those was a one-electron level, or that of a hydroxyl's own search. Shallow forms may ionise in a larger cell. Nothing that this method gives for defects in this film has been checked against measurements. Against six measured amorphous oxides with Sn or Mg, HSE06's gaps were on average 31% too narrow, and HISS's and DD-PBE0's 12 and 15% off (root mean squares). What follows is of the same method in oxides of In, Ga and Zn alone. We found no measured thermodynamic level or formation energy of this defect in an amorphous film, so those and their trends with composition are unchecked. r²SCAN and HSE06 make H a shallow donor in crystalline ZnO, In₂O₃ and β-Ga₂O₃, as H or muonium is observed to be, while DD-PBE0 and HISS put its (+1/−1) level 0.3 eV under β-Ga₂O₃'s conduction edge. In dense amorphous InGaZnO₄ each method makes the lowest H⁺ stabler than the lowest H⁻ up to the conduction edge, in all eight cells, and in HSE06 no neutral atom was stable at any of 58 sites, as measured carriers and muons imply. A hydroxyl beside two trapped electrons, which was searched after that check, is stabler than the cell's lowest H⁺ at the edge in one of them in DD-PBE0 and HISS, and in none in r²SCAN or HSE06. With no bar set, H⁻'s filled level there (at the 50 or so sites where it stood out from the valence band) was on average 27% shallower in HSE06 than a measured state that grows with H but may be OH's, and 3 to 6% deeper in HISS and DD-PBE0. Five of hydrogen's harmonic wavenumbers in crystalline ZnO and In₂O₃ were 5.3% from measured ones in r²SCAN (root mean square, with the stretches' anharmonicity taken out), which just misses our bar of 5%. HSE06's gap of amorphous InGaZnO₄ is 21% under measured ones, and DD-PBE0's and HISS's are 8 to 9% over."], "members": [{"member": "cell 1, site 142", "note": "Its trapped form is shallow in r²SCAN.", "r²SCAN": 0.51, "HSE06": 0.41, "DD-PBE0": 0.13, "HISS": 0.11, "HSE06, relaxed": 0.35}, {"member": "cell 1, site 144", "r²SCAN": 1.31, "HSE06": 1.19, "DD-PBE0": 0.92, "HISS": 0.87}, {"member": "cell 1, site 93", "note": "Its trapped form is shallow in r²SCAN.", "r²SCAN": 1.57, "HSE06": 1.39, "DD-PBE0": 1.12, "HISS": 1.09, "HSE06, relaxed": 1.35}, {"member": "cell 2, site 140", "note": "Its trapped form is shallow in r²SCAN.", "r²SCAN": 1.4, "HSE06": 1.23, "DD-PBE0": 0.97, "HISS": 0.88, "HSE06, relaxed": 1.17}, {"member": "cell 2, site 76", "note": "Its trapped form is shallow in r²SCAN.", "r²SCAN": 1.41, "HSE06": 1.22, "DD-PBE0": 0.95, "HISS": 0.84, "HSE06, relaxed": 1.17}, {"member": "cell 2, site 95", "r²SCAN": 1.28, "HSE06": 1.13, "DD-PBE0": 0.86}, {"member": "cell 3, site 115", "r²SCAN": 1.57, "HSE06": 1.38, "DD-PBE0": 1.1, "HISS": 1.03, "HSE06, relaxed": 1.31}, {"member": "cell 3, site 132", "r²SCAN": 0.84, "HSE06": 0.72, "DD-PBE0": 0.44, "HISS": 0.38, "HSE06, relaxed": 0.67}, {"member": "cell 3, site 96", "note": "Its trapped form is shallow in r²SCAN.", "r²SCAN": 1.81, "HSE06": 1.68, "DD-PBE0": 1.41, "HISS": 1.41, "HSE06, relaxed": 1.64}, {"member": "cell 4, site 110", "note": "Its trapped form is shallow in r²SCAN.", "r²SCAN": 0.84, "HSE06": 0.71, "DD-PBE0": 0.43, "HISS": 0.43}, {"member": "cell 4, site 136", "note": "Its trapped form is shallow in r²SCAN.", "r²SCAN": 0.82, "HSE06": 0.79, "DD-PBE0": 0.52, "HISS": 0.59}, {"member": "cell 4, site 73", "note": "Its trapped form is shallow in r²SCAN.", "r²SCAN": 1.36, "HSE06": 0.96, "DD-PBE0": 0.7, "HISS": 0.36}, {"member": "cell 5, site 115", "note": "Its trapped form is shallow in r²SCAN.", "r²SCAN": 1.74, "HSE06": 1.55, "DD-PBE0": 1.28, "HISS": 1.23, "HSE06, relaxed": 1.49}, {"member": "cell 5, site 128", "note": "Its trapped form is shallow in r²SCAN.", "r²SCAN": 1.53, "HSE06": 1.51, "DD-PBE0": 1.23, "HISS": 1.15, "HSE06, relaxed": 1.47}, {"member": "cell 5, site 86", "note": "Its trapped form is shallow in r²SCAN.", "r²SCAN": 1.36, "HSE06": 1.22, "DD-PBE0": 0.95, "HISS": 0.92, "HSE06, relaxed": 1.18}, {"member": "cell 6, site 109", "note": "Its trapped form is shallow in r²SCAN.", "r²SCAN": 1.52, "HSE06": 1.37, "DD-PBE0": 1.1, "HISS": 1.06, "HSE06, relaxed": 1.33}, {"member": "cell 6, site 113", "note": "Its trapped form is shallow in r²SCAN.", "r²SCAN": 1.36, "HSE06": 1.32, "DD-PBE0": 1.04, "HISS": 0.96, "HSE06, relaxed": 1.28}, {"member": "cell 6, site 135", "note": "Its trapped form is shallow in r²SCAN.", "r²SCAN": 1.4, "HSE06": 1.19, "DD-PBE0": 0.92, "HISS": 0.78, "HSE06, relaxed": 1.12}]}, {"quantity": "the formation energy at charge +1, in eV", "methods_and_checks": ["Plane-wave PAW DFT, in periodic amorphous cells of 52 to 72 metal atoms that a learned potential quenched and r²SCAN relaxed. r²SCAN found the structures, and the hybrids are single points there. DD-PBE0 has 1/ε∞ of exact exchange, and HISS is a double range-separated hybrid. \"HSE06, relaxed\" is no single point, but has each structure converged again in HSE06. At each charge DFT relaxed starting structures about the site, and for a full shell that stayed there a learned potential proposed more. The lowest form at the site was taken, which needn't be the lowest in the cell. Where hops were searched, it then settled, step by step, into any lower minimum that it reaches with its electrons kept, either over less than 0.2 eV or, if that minimum is no hop away, by a way no higher than its lowest hop. Values are for the settled form unless they say otherwise. H was searched throughout one sphere, of radius 3.5 Å about an O, so its forms lie at different places. At +1 it's a hydroxyl. At −1 it was searched as H⁻ on metal, and separately as a hydroxyl beside two electrons that metals trap within 4.2 Å of the H, and a level takes the lower of those in each method unless it says otherwise. That second search mostly began by drawing two metals together as the O between them made way, or by making room for a lone pair on any Sn, Sb or Ge. It had no learned potential, hops or settling, so how fast its form arises is unknown, and charge 0 wasn't started from it. A formation energy has the Fermi level at the conduction edge, counts O from ½O₂ and H from ½H₂ at rest, and has Kumagai and Oba's correction for a charge's images. A level (q/q′) is the Fermi level at which those charges tie. Levels are counted from the same method's conduction edge in the perfect cell, with its atoms at rest, so a negative one is in the gap and a positive one in the band. A site that has no such form, as one that traps nothing, has no value. A random sample of defects was repeated, across some tens of amorphous oxides of In or Sn with various other cations. From each method's conduction edge, 136 levels lay on average 0.53 eV higher in r²SCAN than in the RPA with G₀W₀'s edge, and 0.38 higher in HSE06 (20 and 14% of G₀W₀'s gap). DD-PBE0's and HISS's differed from the RPA's by 2 and 4% of it (root mean squares), though their gaps are 19 and 23% wider. None of those was a one-electron level, or that of a hydroxyl's own search. Shallow forms may ionise in a larger cell. Nothing that this method gives for defects in this film has been checked against measurements. Against six measured amorphous oxides with Sn or Mg, HSE06's gaps were on average 31% too narrow, and HISS's and DD-PBE0's 12 and 15% off (root mean squares). What follows is of the same method in oxides of In, Ga and Zn alone. We found no measured thermodynamic level or formation energy of this defect in an amorphous film, so those and their trends with composition are unchecked. r²SCAN and HSE06 make H a shallow donor in crystalline ZnO, In₂O₃ and β-Ga₂O₃, as H or muonium is observed to be, while DD-PBE0 and HISS put its (+1/−1) level 0.3 eV under β-Ga₂O₃'s conduction edge. In dense amorphous InGaZnO₄ each method makes the lowest H⁺ stabler than the lowest H⁻ up to the conduction edge, in all eight cells, and in HSE06 no neutral atom was stable at any of 58 sites, as measured carriers and muons imply. A hydroxyl beside two trapped electrons, which was searched after that check, is stabler than the cell's lowest H⁺ at the edge in one of them in DD-PBE0 and HISS, and in none in r²SCAN or HSE06. With no bar set, H⁻'s filled level there (at the 50 or so sites where it stood out from the valence band) was on average 27% shallower in HSE06 than a measured state that grows with H but may be OH's, and 3 to 6% deeper in HISS and DD-PBE0. Five of hydrogen's harmonic wavenumbers in crystalline ZnO and In₂O₃ were 5.3% from measured ones in r²SCAN (root mean square, with the stretches' anharmonicity taken out), which just misses our bar of 5%. HSE06's gap of amorphous InGaZnO₄ is 21% under measured ones, and DD-PBE0's and HISS's are 8 to 9% over."], "members": [{"member": "cell 1, site 142", "note": "Its own metals are In3.", "r²SCAN": -1.0, "HSE06": -0.87, "DD-PBE0": -0.6, "HISS": -0.48, "HSE06, relaxed": -0.85}, {"member": "cell 1, site 144", "note": "Its own metals are InSn.", "r²SCAN": -1.66, "HSE06": -1.61, "DD-PBE0": -1.34, "HISS": -1.29}, {"member": "cell 1, site 93", "note": "Its own metals are In3.", "r²SCAN": -1.29, "HSE06": -1.09, "DD-PBE0": -0.82, "HISS": -0.6, "HSE06, relaxed": -1.06}, {"member": "cell 2, site 140", "note": "Its own metals are In3.", "r²SCAN": -1.93, "HSE06": -1.83, "DD-PBE0": -1.56, "HISS": -1.44, "HSE06, relaxed": -1.78}, {"member": "cell 2, site 76", "note": "Its own metals are In2Sn.", "r²SCAN": -1.25, "HSE06": -1.17, "DD-PBE0": -0.9, "HISS": -0.83, "HSE06, relaxed": -1.12}, {"member": "cell 2, site 95", "note": "Its own metals are InSn.", "r²SCAN": -1.63, "HSE06": -1.43, "DD-PBE0": -1.16, "HISS": -0.93, "HSE06, relaxed": -1.38}, {"member": "cell 3, site 115", "note": "Its own metals are In3.", "r²SCAN": -1.62, "HSE06": -1.54, "DD-PBE0": -1.27, "HISS": -1.26, "HSE06, relaxed": -1.48}, {"member": "cell 3, site 132", "note": "Its own metals are In2.", "r²SCAN": -1.38, "HSE06": -1.2, "DD-PBE0": -0.93, "HISS": -0.77, "HSE06, relaxed": -1.16}, {"member": "cell 3, site 96", "note": "Its own metals are In2Sn.", "r²SCAN": -1.33, "HSE06": -1.28, "DD-PBE0": -1.0, "HISS": -0.97, "HSE06, relaxed": -1.23}, {"member": "cell 4, site 110", "note": "Its own metals are In3.", "r²SCAN": -1.11, "HSE06": -1.08, "DD-PBE0": -0.8, "HISS": -0.83}, {"member": "cell 4, site 136", "note": "Its own metals are In2Sn.", "r²SCAN": -1.16, "HSE06": -1.13, "DD-PBE0": -0.85, "HISS": -0.83, "HSE06, relaxed": -1.07}, {"member": "cell 4, site 73", "note": "Its own metals are In3.", "r²SCAN": -1.38, "HSE06": -1.29, "DD-PBE0": -1.02, "HISS": -0.93, "HSE06, relaxed": -1.24}, {"member": "cell 5, site 115", "note": "Its own metals are In3.", "r²SCAN": -1.5, "HSE06": -1.42, "DD-PBE0": -1.14, "HISS": -1.12, "HSE06, relaxed": -1.37}, {"member": "cell 5, site 128", "note": "Its own metals are InSn.", "r²SCAN": -1.24, "HSE06": -1.19, "DD-PBE0": -0.91, "HISS": -0.84, "HSE06, relaxed": -1.15}, {"member": "cell 5, site 86", "note": "Its own metals are In3.", "r²SCAN": -1.19, "HSE06": -1.05, "DD-PBE0": -0.78, "HISS": -0.66, "HSE06, relaxed": -1.01}, {"member": "cell 6, site 109", "note": "Its own metals are In3.", "r²SCAN": -1.5, "HSE06": -1.4, "DD-PBE0": -1.13, "HISS": -1.04, "HSE06, relaxed": -1.36}, {"member": "cell 6, site 113", "note": "Its own metals are In2.", "r²SCAN": -1.43, "HSE06": -1.38, "DD-PBE0": -1.1, "HISS": -1.07, "HSE06, relaxed": -1.33}, {"member": "cell 6, site 135", "note": "Its own metals are In3.", "r²SCAN": -1.76, "HSE06": -1.74, "DD-PBE0": -1.47, "HISS": -1.49, "HSE06, relaxed": -1.69}], "agreement": {"margin": 0.05, "all methods": {"on_each_member's_sign": {"agree": 18, "disagree": 0}, "on_each_pair's_order": {"agree": 117, "disagree": 11, "too_close_to_tell": 25}}, "HSE06 against r²SCAN": {"on_each_member's_sign": {"agree": 18, "disagree": 0}, "on_each_pair's_order": {"agree": 125, "disagree": 0, "too_close_to_tell": 28}, "mean_difference": 0.0922, "mean_absolute_difference_as_percent_of_the_mean_size": 6.5, "mean_absolute_difference_in_changes_between_members_as_percent_of_their_mean_size": 22.8}, "DD-PBE0 against r²SCAN": {"on_each_member's_sign": {"agree": 18, "disagree": 0}, "on_each_pair's_order": {"agree": 126, "disagree": 0, "too_close_to_tell": 27}, "mean_difference": 0.366, "mean_absolute_difference_as_percent_of_the_mean_size": 25.9, "mean_absolute_difference_in_changes_between_members_as_percent_of_their_mean_size": 21.7}, "HISS against r²SCAN": {"on_each_member's_sign": {"agree": 18, "disagree": 0}, "on_each_pair's_order": {"agree": 117, "disagree": 11, "too_close_to_tell": 25}, "mean_difference": 0.443, "mean_absolute_difference_as_percent_of_the_mean_size": 31.5, "mean_absolute_difference_in_changes_between_members_as_percent_of_their_mean_size": 50.7}, "HSE06, relaxed against r²SCAN": {"on_each_member's_sign": {"agree": 16, "disagree": 0}, "on_each_pair's_order": {"agree": 97, "disagree": 0, "too_close_to_tell": 23}, "mean_difference": 0.144, "mean_absolute_difference_as_percent_of_the_mean_size": 10.2, "mean_absolute_difference_in_changes_between_members_as_percent_of_their_mean_size": 21.6}}}, {"quantity": "the formation energy at charge −1, in eV", "methods_and_checks": ["Plane-wave PAW DFT, in periodic amorphous cells of 52 to 72 metal atoms that a learned potential quenched and r²SCAN relaxed. r²SCAN found the structures, and the hybrids are single points there. DD-PBE0 has 1/ε∞ of exact exchange, and HISS is a double range-separated hybrid. \"HSE06, relaxed\" is no single point, but has each structure converged again in HSE06. At each charge DFT relaxed starting structures about the site, and for a full shell that stayed there a learned potential proposed more. The lowest form at the site was taken, which needn't be the lowest in the cell. Where hops were searched, it then settled, step by step, into any lower minimum that it reaches with its electrons kept, either over less than 0.2 eV or, if that minimum is no hop away, by a way no higher than its lowest hop. Values are for the settled form unless they say otherwise. H was searched throughout one sphere, of radius 3.5 Å about an O, so its forms lie at different places. At +1 it's a hydroxyl. At −1 it was searched as H⁻ on metal, and separately as a hydroxyl beside two electrons that metals trap within 4.2 Å of the H, and a level takes the lower of those in each method unless it says otherwise. That second search mostly began by drawing two metals together as the O between them made way, or by making room for a lone pair on any Sn, Sb or Ge. It had no learned potential, hops or settling, so how fast its form arises is unknown, and charge 0 wasn't started from it. A formation energy has the Fermi level at the conduction edge, counts O from ½O₂ and H from ½H₂ at rest, and has Kumagai and Oba's correction for a charge's images. A level (q/q′) is the Fermi level at which those charges tie. Levels are counted from the same method's conduction edge in the perfect cell, with its atoms at rest, so a negative one is in the gap and a positive one in the band. A site that has no such form, as one that traps nothing, has no value. A random sample of defects was repeated, across some tens of amorphous oxides of In or Sn with various other cations. From each method's conduction edge, 136 levels lay on average 0.53 eV higher in r²SCAN than in the RPA with G₀W₀'s edge, and 0.38 higher in HSE06 (20 and 14% of G₀W₀'s gap). DD-PBE0's and HISS's differed from the RPA's by 2 and 4% of it (root mean squares), though their gaps are 19 and 23% wider. None of those was a one-electron level, or that of a hydroxyl's own search. Shallow forms may ionise in a larger cell. Nothing that this method gives for defects in this film has been checked against measurements. Against six measured amorphous oxides with Sn or Mg, HSE06's gaps were on average 31% too narrow, and HISS's and DD-PBE0's 12 and 15% off (root mean squares). What follows is of the same method in oxides of In, Ga and Zn alone. We found no measured thermodynamic level or formation energy of this defect in an amorphous film, so those and their trends with composition are unchecked. r²SCAN and HSE06 make H a shallow donor in crystalline ZnO, In₂O₃ and β-Ga₂O₃, as H or muonium is observed to be, while DD-PBE0 and HISS put its (+1/−1) level 0.3 eV under β-Ga₂O₃'s conduction edge. In dense amorphous InGaZnO₄ each method makes the lowest H⁺ stabler than the lowest H⁻ up to the conduction edge, in all eight cells, and in HSE06 no neutral atom was stable at any of 58 sites, as measured carriers and muons imply. A hydroxyl beside two trapped electrons, which was searched after that check, is stabler than the cell's lowest H⁺ at the edge in one of them in DD-PBE0 and HISS, and in none in r²SCAN or HSE06. With no bar set, H⁻'s filled level there (at the 50 or so sites where it stood out from the valence band) was on average 27% shallower in HSE06 than a measured state that grows with H but may be OH's, and 3 to 6% deeper in HISS and DD-PBE0. Five of hydrogen's harmonic wavenumbers in crystalline ZnO and In₂O₃ were 5.3% from measured ones in r²SCAN (root mean square, with the stretches' anharmonicity taken out), which just misses our bar of 5%. HSE06's gap of amorphous InGaZnO₄ is 21% under measured ones, and DD-PBE0's and HISS's are 8 to 9% over."], "members": [{"member": "cell 1, site 142", "note": "Its trapped form is shallow in r²SCAN.", "r²SCAN": 0.01, "HSE06": -0.06, "DD-PBE0": -0.34, "HISS": -0.27, "HSE06, relaxed": -0.14}, {"member": "cell 1, site 144", "r²SCAN": 1.51, "HSE06": 1.33, "DD-PBE0": 1.06, "HISS": 0.97, "HSE06, relaxed": 1.26}, {"member": "cell 1, site 93", "note": "Its trapped form is shallow in r²SCAN.", "r²SCAN": 1.85, "HSE06": 1.7, "DD-PBE0": 1.43, "HISS": 1.58, "HSE06, relaxed": 1.63}, {"member": "cell 2, site 140", "note": "Its trapped form is shallow in r²SCAN.", "r²SCAN": 0.87, "HSE06": 0.63, "DD-PBE0": 0.38, "HISS": 0.33, "HSE06, relaxed": 0.56}, {"member": "cell 2, site 76", "note": "Its trapped form is shallow in r²SCAN.", "r²SCAN": 1.57, "HSE06": 1.28, "DD-PBE0": 1.01, "HISS": 0.85, "HSE06, relaxed": 1.23}, {"member": "cell 2, site 95", "r²SCAN": 0.93, "HSE06": 0.83, "DD-PBE0": 0.55, "HISS": 0.22}, {"member": "cell 3, site 115", "r²SCAN": 1.51, "HSE06": 1.21, "DD-PBE0": 0.94, "HISS": 0.81, "HSE06, relaxed": 1.14}, {"member": "cell 3, site 132", "r²SCAN": 0.3, "HSE06": 0.24, "DD-PBE0": -0.05, "HISS": -0.01, "HSE06, relaxed": 0.19}, {"member": "cell 3, site 96", "note": "Its trapped form is shallow in r²SCAN.", "r²SCAN": 1.89, "HSE06": 1.71, "DD-PBE0": 1.43, "HISS": 1.5, "HSE06, relaxed": 1.68}, {"member": "cell 4, site 110", "note": "Its trapped form is shallow in r²SCAN.", "r²SCAN": 0.57, "HSE06": 0.35, "DD-PBE0": 0.07, "HISS": 0.04, "HSE06, relaxed": 0.31}, {"member": "cell 4, site 136", "note": "Its trapped form is shallow in r²SCAN.", "r²SCAN": 0.49, "HSE06": 0.46, "DD-PBE0": 0.18, "HISS": 0.36}, {"member": "cell 4, site 73", "note": "Its trapped form is shallow in r²SCAN.", "r²SCAN": 1.23, "HSE06": 0.61, "DD-PBE0": 0.37, "HISS": -0.18, "HSE06, relaxed": 0.6}, {"member": "cell 5, site 115", "note": "Its trapped form is shallow in r²SCAN.", "r²SCAN": 1.99, "HSE06": 1.68, "DD-PBE0": 1.42, "HISS": 1.34, "HSE06, relaxed": 1.61}, {"member": "cell 5, site 128", "note": "Its trapped form is shallow in r²SCAN.", "r²SCAN": 1.82, "HSE06": 1.83, "DD-PBE0": 1.55, "HISS": 1.53, "HSE06, relaxed": 1.8}, {"member": "cell 5, site 86", "note": "Its trapped form is shallow in r²SCAN.", "r²SCAN": 1.43, "HSE06": 1.24, "DD-PBE0": 0.97, "HISS": 1.03, "HSE06, relaxed": 1.2}, {"member": "cell 6, site 109", "note": "Its trapped form is shallow in r²SCAN.", "r²SCAN": 1.54, "HSE06": 1.34, "DD-PBE0": 1.07, "HISS": 1.08, "HSE06, relaxed": 1.3}, {"member": "cell 6, site 113", "note": "Its trapped form is shallow in r²SCAN.", "r²SCAN": 1.3, "HSE06": 1.26, "DD-PBE0": 0.97, "HISS": 0.85, "HSE06, relaxed": 1.22}, {"member": "cell 6, site 135", "note": "Its trapped form is shallow in r²SCAN.", "r²SCAN": 1.05, "HSE06": 0.63, "DD-PBE0": 0.37, "HISS": 0.07, "HSE06, relaxed": 0.54}], "agreement": {"margin": 0.05, "all methods": {"on_each_member's_sign": {"agree": 14, "disagree": 1, "too_close_to_tell": 3}, "on_each_pair's_order": {"agree": 118, "disagree": 21, "too_close_to_tell": 14}}, "HSE06 against r²SCAN": {"on_each_member's_sign": {"agree": 17, "disagree": 0, "too_close_to_tell": 1}, "on_each_pair's_order": {"agree": 131, "disagree": 5, "too_close_to_tell": 17}, "mean_difference": -0.199, "mean_absolute_difference_as_percent_of_the_mean_size": 16.5, "mean_absolute_difference_in_changes_between_members_as_percent_of_their_mean_size": 25.4}, "DD-PBE0 against r²SCAN": {"on_each_member's_sign": {"agree": 16, "disagree": 0, "too_close_to_tell": 2}, "on_each_pair's_order": {"agree": 131, "disagree": 5, "too_close_to_tell": 17}, "mean_difference": -0.471, "mean_absolute_difference_as_percent_of_the_mean_size": 38.8, "mean_absolute_difference_in_changes_between_members_as_percent_of_their_mean_size": 23.6}, "HISS against r²SCAN": {"on_each_member's_sign": {"agree": 14, "disagree": 1, "too_close_to_tell": 3}, "on_each_pair's_order": {"agree": 120, "disagree": 19, "too_close_to_tell": 14}, "mean_difference": -0.542, "mean_absolute_difference_as_percent_of_the_mean_size": 44.6, "mean_absolute_difference_in_changes_between_members_as_percent_of_their_mean_size": 47.8}, "HSE06, relaxed against r²SCAN": {"on_each_member's_sign": {"agree": 15, "disagree": 0, "too_close_to_tell": 1}, "on_each_pair's_order": {"agree": 101, "disagree": 5, "too_close_to_tell": 14}, "mean_difference": -0.269, "mean_absolute_difference_as_percent_of_the_mean_size": 21.1, "mean_absolute_difference_in_changes_between_members_as_percent_of_their_mean_size": 26.8}}}, {"quantity": "the level (+1/−1) from the conduction edge with H⁻ alone at −1, in eV", "methods_and_checks": ["Plane-wave PAW DFT, in periodic amorphous cells of 52 to 72 metal atoms that a learned potential quenched and r²SCAN relaxed. r²SCAN found the structures, and the hybrids are single points there. DD-PBE0 has 1/ε∞ of exact exchange, and HISS is a double range-separated hybrid. \"HSE06, relaxed\" is no single point, but has each structure converged again in HSE06. At each charge DFT relaxed starting structures about the site, and for a full shell that stayed there a learned potential proposed more. The lowest form at the site was taken, which needn't be the lowest in the cell. Where hops were searched, it then settled, step by step, into any lower minimum that it reaches with its electrons kept, either over less than 0.2 eV or, if that minimum is no hop away, by a way no higher than its lowest hop. Values are for the settled form unless they say otherwise. H was searched throughout one sphere, of radius 3.5 Å about an O, so its forms lie at different places. At +1 it's a hydroxyl. At −1 it was searched as H⁻ on metal, and separately as a hydroxyl beside two electrons that metals trap within 4.2 Å of the H, and a level takes the lower of those in each method unless it says otherwise. That second search mostly began by drawing two metals together as the O between them made way, or by making room for a lone pair on any Sn, Sb or Ge. It had no learned potential, hops or settling, so how fast its form arises is unknown, and charge 0 wasn't started from it. A formation energy has the Fermi level at the conduction edge, counts O from ½O₂ and H from ½H₂ at rest, and has Kumagai and Oba's correction for a charge's images. A level (q/q′) is the Fermi level at which those charges tie. Levels are counted from the same method's conduction edge in the perfect cell, with its atoms at rest, so a negative one is in the gap and a positive one in the band. A site that has no such form, as one that traps nothing, has no value. A random sample of defects was repeated, across some tens of amorphous oxides of In or Sn with various other cations. From each method's conduction edge, 136 levels lay on average 0.53 eV higher in r²SCAN than in the RPA with G₀W₀'s edge, and 0.38 higher in HSE06 (20 and 14% of G₀W₀'s gap). DD-PBE0's and HISS's differed from the RPA's by 2 and 4% of it (root mean squares), though their gaps are 19 and 23% wider. None of those was a one-electron level, or that of a hydroxyl's own search. Shallow forms may ionise in a larger cell. Nothing that this method gives for defects in this film has been checked against measurements. Against six measured amorphous oxides with Sn or Mg, HSE06's gaps were on average 31% too narrow, and HISS's and DD-PBE0's 12 and 15% off (root mean squares). What follows is of the same method in oxides of In, Ga and Zn alone. We found no measured thermodynamic level or formation energy of this defect in an amorphous film, so those and their trends with composition are unchecked. r²SCAN and HSE06 make H a shallow donor in crystalline ZnO, In₂O₃ and β-Ga₂O₃, as H or muonium is observed to be, while DD-PBE0 and HISS put its (+1/−1) level 0.3 eV under β-Ga₂O₃'s conduction edge. In dense amorphous InGaZnO₄ each method makes the lowest H⁺ stabler than the lowest H⁻ up to the conduction edge, in all eight cells, and in HSE06 no neutral atom was stable at any of 58 sites, as measured carriers and muons imply. A hydroxyl beside two trapped electrons, which was searched after that check, is stabler than the cell's lowest H⁺ at the edge in one of them in DD-PBE0 and HISS, and in none in r²SCAN or HSE06. With no bar set, H⁻'s filled level there (at the 50 or so sites where it stood out from the valence band) was on average 27% shallower in HSE06 than a measured state that grows with H but may be OH's, and 3 to 6% deeper in HISS and DD-PBE0. Five of hydrogen's harmonic wavenumbers in crystalline ZnO and In₂O₃ were 5.3% from measured ones in r²SCAN (root mean square, with the stretches' anharmonicity taken out), which just misses our bar of 5%. HSE06's gap of amorphous InGaZnO₄ is 21% under measured ones, and DD-PBE0's and HISS's are 8 to 9% over."], "members": [{"member": "cell 1, site 142", "r²SCAN": 1.38, "HSE06": 1.25, "DD-PBE0": 0.98, "HISS": 0.82, "HSE06, relaxed": 1.22}, {"member": "cell 1, site 144", "r²SCAN": 1.58, "HSE06": 1.5, "DD-PBE0": 1.22, "HISS": 1.13}, {"member": "cell 1, site 93", "r²SCAN": 1.92, "HSE06": 1.76, "DD-PBE0": 1.49, "HISS": 1.31, "HSE06, relaxed": 1.72}, {"member": "cell 2, site 140", "r²SCAN": 2.11, "HSE06": 1.88, "DD-PBE0": 1.62, "HISS": 1.34, "HSE06, relaxed": 1.84}, {"member": "cell 2, site 76", "r²SCAN": 1.74, "HSE06": 1.64, "DD-PBE0": 1.37, "HISS": 1.26, "HSE06, relaxed": 1.59}, {"member": "cell 2, site 95", "r²SCAN": 1.41, "HSE06": 1.17, "DD-PBE0": 0.91, "HSE06, relaxed": 1.14}, {"member": "cell 3, site 115", "r²SCAN": 1.86, "HSE06": 1.75, "DD-PBE0": 1.48, "HISS": 1.39, "HSE06, relaxed": 1.71}, {"member": "cell 3, site 132", "r²SCAN": 1.31, "HSE06": 1.14, "DD-PBE0": 0.87, "HISS": 0.68, "HSE06, relaxed": 1.11}, {"member": "cell 3, site 96", "r²SCAN": 1.77, "HSE06": 1.66, "DD-PBE0": 1.38, "HISS": 1.28, "HSE06, relaxed": 1.62}, {"member": "cell 4, site 110", "r²SCAN": 1.23, "HSE06": 1.17, "DD-PBE0": 0.89, "HISS": 0.84}, {"member": "cell 4, site 136", "r²SCAN": 1.11, "HSE06": 1.12, "DD-PBE0": 0.83, "HISS": 0.83, "HSE06, relaxed": 1.05}, {"member": "cell 4, site 73", "r²SCAN": 1.57, "HSE06": 1.38, "DD-PBE0": 1.11, "HISS": 0.91, "HSE06, relaxed": 1.34}, {"member": "cell 5, site 115", "r²SCAN": 1.83, "HSE06": 1.73, "DD-PBE0": 1.45, "HISS": 1.37, "HSE06, relaxed": 1.68}, {"member": "cell 5, site 128", "r²SCAN": 1.66, "HSE06": 1.57, "DD-PBE0": 1.3, "HISS": 1.18, "HSE06, relaxed": 1.53}, {"member": "cell 5, site 86", "r²SCAN": 1.48, "HSE06": 1.33, "DD-PBE0": 1.05, "HISS": 0.91, "HSE06, relaxed": 1.29}, {"member": "cell 6, site 109", "r²SCAN": 1.69, "HSE06": 1.55, "DD-PBE0": 1.28, "HISS": 1.13, "HSE06, relaxed": 1.51}, {"member": "cell 6, site 113", "r²SCAN": 1.49, "HSE06": 1.37, "DD-PBE0": 1.09, "HISS": 0.96, "HSE06, relaxed": 1.32}, {"member": "cell 6, site 135", "r²SCAN": 1.64, "HSE06": 1.56, "DD-PBE0": 1.29, "HISS": 1.21, "HSE06, relaxed": 1.5}]}, {"quantity": "the formation energy at charge −1 with H⁻ alone, in eV", "methods_and_checks": ["Plane-wave PAW DFT, in periodic amorphous cells of 52 to 72 metal atoms that a learned potential quenched and r²SCAN relaxed. r²SCAN found the structures, and the hybrids are single points there. DD-PBE0 has 1/ε∞ of exact exchange, and HISS is a double range-separated hybrid. \"HSE06, relaxed\" is no single point, but has each structure converged again in HSE06. At each charge DFT relaxed starting structures about the site, and for a full shell that stayed there a learned potential proposed more. The lowest form at the site was taken, which needn't be the lowest in the cell. Where hops were searched, it then settled, step by step, into any lower minimum that it reaches with its electrons kept, either over less than 0.2 eV or, if that minimum is no hop away, by a way no higher than its lowest hop. Values are for the settled form unless they say otherwise. H was searched throughout one sphere, of radius 3.5 Å about an O, so its forms lie at different places. At +1 it's a hydroxyl. At −1 it was searched as H⁻ on metal, and separately as a hydroxyl beside two electrons that metals trap within 4.2 Å of the H, and a level takes the lower of those in each method unless it says otherwise. That second search mostly began by drawing two metals together as the O between them made way, or by making room for a lone pair on any Sn, Sb or Ge. It had no learned potential, hops or settling, so how fast its form arises is unknown, and charge 0 wasn't started from it. A formation energy has the Fermi level at the conduction edge, counts O from ½O₂ and H from ½H₂ at rest, and has Kumagai and Oba's correction for a charge's images. A level (q/q′) is the Fermi level at which those charges tie. Levels are counted from the same method's conduction edge in the perfect cell, with its atoms at rest, so a negative one is in the gap and a positive one in the band. A site that has no such form, as one that traps nothing, has no value. A random sample of defects was repeated, across some tens of amorphous oxides of In or Sn with various other cations. From each method's conduction edge, 136 levels lay on average 0.53 eV higher in r²SCAN than in the RPA with G₀W₀'s edge, and 0.38 higher in HSE06 (20 and 14% of G₀W₀'s gap). DD-PBE0's and HISS's differed from the RPA's by 2 and 4% of it (root mean squares), though their gaps are 19 and 23% wider. None of those was a one-electron level, or that of a hydroxyl's own search. Shallow forms may ionise in a larger cell. Nothing that this method gives for defects in this film has been checked against measurements. Against six measured amorphous oxides with Sn or Mg, HSE06's gaps were on average 31% too narrow, and HISS's and DD-PBE0's 12 and 15% off (root mean squares). What follows is of the same method in oxides of In, Ga and Zn alone. We found no measured thermodynamic level or formation energy of this defect in an amorphous film, so those and their trends with composition are unchecked. r²SCAN and HSE06 make H a shallow donor in crystalline ZnO, In₂O₃ and β-Ga₂O₃, as H or muonium is observed to be, while DD-PBE0 and HISS put its (+1/−1) level 0.3 eV under β-Ga₂O₃'s conduction edge. In dense amorphous InGaZnO₄ each method makes the lowest H⁺ stabler than the lowest H⁻ up to the conduction edge, in all eight cells, and in HSE06 no neutral atom was stable at any of 58 sites, as measured carriers and muons imply. A hydroxyl beside two trapped electrons, which was searched after that check, is stabler than the cell's lowest H⁺ at the edge in one of them in DD-PBE0 and HISS, and in none in r²SCAN or HSE06. With no bar set, H⁻'s filled level there (at the 50 or so sites where it stood out from the valence band) was on average 27% shallower in HSE06 than a measured state that grows with H but may be OH's, and 3 to 6% deeper in HISS and DD-PBE0. Five of hydrogen's harmonic wavenumbers in crystalline ZnO and In₂O₃ were 5.3% from measured ones in r²SCAN (root mean square, with the stretches' anharmonicity taken out), which just misses our bar of 5%. HSE06's gap of amorphous InGaZnO₄ is 21% under measured ones, and DD-PBE0's and HISS's are 8 to 9% over."], "members": [{"member": "cell 1, site 142", "note": "Its own metals are In2.", "r²SCAN": 1.75, "HSE06": 1.63, "DD-PBE0": 1.35, "HISS": 1.15, "HSE06, relaxed": 1.59}, {"member": "cell 1, site 144", "note": "Its own metals are InSn.", "r²SCAN": 1.51, "HSE06": 1.39, "DD-PBE0": 1.11, "HISS": 0.97, "HSE06, relaxed": 1.34}, {"member": "cell 1, site 93", "note": "Its own metals are InSn.", "r²SCAN": 2.56, "HSE06": 2.43, "DD-PBE0": 2.15, "HISS": 2.01, "HSE06, relaxed": 2.39}, {"member": "cell 2, site 140", "note": "Its own metals are In2.", "r²SCAN": 2.29, "HSE06": 1.93, "DD-PBE0": 1.68, "HISS": 1.25, "HSE06, relaxed": 1.91}, {"member": "cell 2, site 76", "note": "Its own metals are InSn.", "r²SCAN": 2.24, "HSE06": 2.11, "DD-PBE0": 1.84, "HISS": 1.69, "HSE06, relaxed": 2.06}, {"member": "cell 2, site 95", "note": "Its own metals are InSn.", "r²SCAN": 1.2, "HSE06": 0.92, "DD-PBE0": 0.65, "HISS": 0.22, "HSE06, relaxed": 0.89}, {"member": "cell 3, site 115", "note": "Its own metals are In2.", "r²SCAN": 2.11, "HSE06": 1.96, "DD-PBE0": 1.68, "HISS": 1.52, "HSE06, relaxed": 1.93}, {"member": "cell 3, site 132", "note": "Its own metals are In2.", "r²SCAN": 1.24, "HSE06": 1.09, "DD-PBE0": 0.81, "HISS": 0.59, "HSE06, relaxed": 1.06}, {"member": "cell 3, site 96", "note": "Its own metals are In2.", "r²SCAN": 2.2, "HSE06": 2.04, "DD-PBE0": 1.77, "HISS": 1.58, "HSE06, relaxed": 2.01}, {"member": "cell 4, site 110", "note": "Its own metals are In3.", "r²SCAN": 1.35, "HSE06": 1.27, "DD-PBE0": 0.99, "HISS": 0.85, "HSE06, relaxed": 1.22}, {"member": "cell 4, site 136", "note": "Its own metals are InSn.", "r²SCAN": 1.06, "HSE06": 1.1, "DD-PBE0": 0.81, "HISS": 0.83, "HSE06, relaxed": 1.04}, {"member": "cell 4, site 73", "note": "Its own metals are In2.", "r²SCAN": 1.77, "HSE06": 1.47, "DD-PBE0": 1.21, "HISS": 0.89, "HSE06, relaxed": 1.43}, {"member": "cell 5, site 115", "note": "Its own metals are In2.", "r²SCAN": 2.17, "HSE06": 2.03, "DD-PBE0": 1.76, "HISS": 1.62, "HSE06, relaxed": 1.99}, {"member": "cell 5, site 128", "note": "Its own metals are InSn.", "r²SCAN": 2.08, "HSE06": 1.96, "DD-PBE0": 1.69, "HISS": 1.53, "HSE06, relaxed": 1.92}, {"member": "cell 5, site 86", "note": "Its own metals are In2.", "r²SCAN": 1.77, "HSE06": 1.6, "DD-PBE0": 1.33, "HISS": 1.16, "HSE06, relaxed": 1.57}, {"member": "cell 6, site 109", "note": "Its own metals are In2.", "r²SCAN": 1.87, "HSE06": 1.7, "DD-PBE0": 1.43, "HISS": 1.21, "HSE06, relaxed": 1.66}, {"member": "cell 6, site 113", "note": "Its own metals are In2.", "r²SCAN": 1.55, "HSE06": 1.36, "DD-PBE0": 1.08, "HISS": 0.85, "HSE06, relaxed": 1.31}, {"member": "cell 6, site 135", "note": "Its own metals are In2.", "r²SCAN": 1.53, "HSE06": 1.39, "DD-PBE0": 1.11, "HISS": 0.93, "HSE06, relaxed": 1.31}], "agreement": {"margin": 0.05, "all methods": {"on_each_member's_sign": {"agree": 18, "disagree": 0}, "on_each_pair's_order": {"agree": 126, "disagree": 7, "too_close_to_tell": 20}}, "HSE06 against r²SCAN": {"on_each_member's_sign": {"agree": 18, "disagree": 0}, "on_each_pair's_order": {"agree": 136, "disagree": 3, "too_close_to_tell": 14}, "mean_difference": -0.159, "mean_absolute_difference_as_percent_of_the_mean_size": 9.1, "mean_absolute_difference_in_changes_between_members_as_percent_of_their_mean_size": 18.0}, "DD-PBE0 against r²SCAN": {"on_each_member's_sign": {"agree": 18, "disagree": 0}, "on_each_pair's_order": {"agree": 136, "disagree": 3, "too_close_to_tell": 14}, "mean_difference": -0.433, "mean_absolute_difference_as_percent_of_the_mean_size": 24.2, "mean_absolute_difference_in_changes_between_members_as_percent_of_their_mean_size": 16.6}, "HISS against r²SCAN": {"on_each_member's_sign": {"agree": 18, "disagree": 0}, "on_each_pair's_order": {"agree": 126, "disagree": 7, "too_close_to_tell": 20}, "mean_difference": -0.633, "mean_absolute_difference_as_percent_of_the_mean_size": 35.3, "mean_absolute_difference_in_changes_between_members_as_percent_of_their_mean_size": 37.7}, "HSE06, relaxed against r²SCAN": {"on_each_member's_sign": {"agree": 18, "disagree": 0}, "on_each_pair's_order": {"agree": 136, "disagree": 3, "too_close_to_tell": 14}, "mean_difference": -0.201, "mean_absolute_difference_as_percent_of_the_mean_size": 11.2, "mean_absolute_difference_in_changes_between_members_as_percent_of_their_mean_size": 16.8}}}, {"quantity": "the energy at charge −1 of the hydroxyl beside trapped electrons, over H⁻'s, in eV", "methods_and_checks": ["Plane-wave PAW DFT, in periodic amorphous cells of 52 to 72 metal atoms that a learned potential quenched and r²SCAN relaxed. r²SCAN found the structures, and the hybrids are single points there. DD-PBE0 has 1/ε∞ of exact exchange, and HISS is a double range-separated hybrid. \"HSE06, relaxed\" is no single point, but has each structure converged again in HSE06. At each charge DFT relaxed starting structures about the site, and for a full shell that stayed there a learned potential proposed more. The lowest form at the site was taken, which needn't be the lowest in the cell. Where hops were searched, it then settled, step by step, into any lower minimum that it reaches with its electrons kept, either over less than 0.2 eV or, if that minimum is no hop away, by a way no higher than its lowest hop. Values are for the settled form unless they say otherwise. H was searched throughout one sphere, of radius 3.5 Å about an O, so its forms lie at different places. At +1 it's a hydroxyl. At −1 it was searched as H⁻ on metal, and separately as a hydroxyl beside two electrons that metals trap within 4.2 Å of the H, and a level takes the lower of those in each method unless it says otherwise. That second search mostly began by drawing two metals together as the O between them made way, or by making room for a lone pair on any Sn, Sb or Ge. It had no learned potential, hops or settling, so how fast its form arises is unknown, and charge 0 wasn't started from it. A formation energy has the Fermi level at the conduction edge, counts O from ½O₂ and H from ½H₂ at rest, and has Kumagai and Oba's correction for a charge's images. A level (q/q′) is the Fermi level at which those charges tie. Levels are counted from the same method's conduction edge in the perfect cell, with its atoms at rest, so a negative one is in the gap and a positive one in the band. A site that has no such form, as one that traps nothing, has no value. A random sample of defects was repeated, across some tens of amorphous oxides of In or Sn with various other cations. From each method's conduction edge, 136 levels lay on average 0.53 eV higher in r²SCAN than in the RPA with G₀W₀'s edge, and 0.38 higher in HSE06 (20 and 14% of G₀W₀'s gap). DD-PBE0's and HISS's differed from the RPA's by 2 and 4% of it (root mean squares), though their gaps are 19 and 23% wider. None of those was a one-electron level, or that of a hydroxyl's own search. Shallow forms may ionise in a larger cell. Nothing that this method gives for defects in this film has been checked against measurements. Against six measured amorphous oxides with Sn or Mg, HSE06's gaps were on average 31% too narrow, and HISS's and DD-PBE0's 12 and 15% off (root mean squares). What follows is of the same method in oxides of In, Ga and Zn alone. We found no measured thermodynamic level or formation energy of this defect in an amorphous film, so those and their trends with composition are unchecked. r²SCAN and HSE06 make H a shallow donor in crystalline ZnO, In₂O₃ and β-Ga₂O₃, as H or muonium is observed to be, while DD-PBE0 and HISS put its (+1/−1) level 0.3 eV under β-Ga₂O₃'s conduction edge. In dense amorphous InGaZnO₄ each method makes the lowest H⁺ stabler than the lowest H⁻ up to the conduction edge, in all eight cells, and in HSE06 no neutral atom was stable at any of 58 sites, as measured carriers and muons imply. A hydroxyl beside two trapped electrons, which was searched after that check, is stabler than the cell's lowest H⁺ at the edge in one of them in DD-PBE0 and HISS, and in none in r²SCAN or HSE06. With no bar set, H⁻'s filled level there (at the 50 or so sites where it stood out from the valence band) was on average 27% shallower in HSE06 than a measured state that grows with H but may be OH's, and 3 to 6% deeper in HISS and DD-PBE0. Five of hydrogen's harmonic wavenumbers in crystalline ZnO and In₂O₃ were 5.3% from measured ones in r²SCAN (root mean square, with the stretches' anharmonicity taken out), which just misses our bar of 5%. HSE06's gap of amorphous InGaZnO₄ is 21% under measured ones, and DD-PBE0's and HISS's are 8 to 9% over."], "members": [{"member": "cell 1, site 142", "note": "Its trapped form is shallow in r²SCAN.", "r²SCAN": -1.74, "HSE06": -1.69, "DD-PBE0": -1.69, "HISS": -1.42, "HSE06, relaxed": -1.73}, {"member": "cell 1, site 144", "note": "Its trapped form is shallow in r²SCAN.", "r²SCAN": 0.09, "HSE06": -0.06, "DD-PBE0": -0.05, "HISS": 0.03, "HSE06, relaxed": -0.08}, {"member": "cell 1, site 93", "note": "Its trapped form is shallow in r²SCAN.", "r²SCAN": -0.7, "HSE06": -0.73, "DD-PBE0": -0.73, "HISS": -0.43, "HSE06, relaxed": -0.75}, {"member": "cell 2, site 140", "note": "Its trapped form is shallow in r²SCAN.", "r²SCAN": -1.42, "HSE06": -1.3, "DD-PBE0": -1.29, "HISS": -0.92, "HSE06, relaxed": -1.35}, {"member": "cell 2, site 76", "note": "Its trapped form is shallow in r²SCAN.", "r²SCAN": -0.67, "HSE06": -0.83, "DD-PBE0": -0.83, "HISS": -0.84, "HSE06, relaxed": -0.83}, {"member": "cell 2, site 95", "r²SCAN": -0.27, "HSE06": -0.09, "DD-PBE0": -0.11, "HISS": 0.38}, {"member": "cell 3, site 115", "r²SCAN": -0.59, "HSE06": -0.75, "DD-PBE0": -0.75, "HISS": -0.71, "HSE06, relaxed": -0.79}, {"member": "cell 3, site 132", "r²SCAN": -0.94, "HSE06": -0.85, "DD-PBE0": -0.87, "HISS": -0.61, "HSE06, relaxed": -0.88}, {"member": "cell 3, site 96", "note": "Its trapped form is shallow in r²SCAN.", "r²SCAN": -0.32, "HSE06": -0.33, "DD-PBE0": -0.33, "HISS": -0.08, "HSE06, relaxed": -0.33}, {"member": "cell 4, site 110", "note": "Its trapped form is shallow in r²SCAN.", "r²SCAN": -0.77, "HSE06": -0.92, "DD-PBE0": -0.92, "HISS": -0.81, "HSE06, relaxed": -0.91}, {"member": "cell 4, site 136", "note": "Its trapped form is shallow in r²SCAN.", "r²SCAN": -0.57, "HSE06": -0.64, "DD-PBE0": -0.63, "HISS": -0.48}, {"member": "cell 4, site 73", "note": "Its trapped form is shallow in r²SCAN.", "r²SCAN": -0.53, "HSE06": -0.86, "DD-PBE0": -0.84, "HISS": -1.07, "HSE06, relaxed": -0.84}, {"member": "cell 5, site 115", "note": "Its trapped form is shallow in r²SCAN.", "r²SCAN": -0.18, "HSE06": -0.35, "DD-PBE0": -0.34, "HISS": -0.28, "HSE06, relaxed": -0.38}, {"member": "cell 5, site 128", "note": "Its trapped form is shallow in r²SCAN.", "r²SCAN": -0.26, "HSE06": -0.13, "DD-PBE0": -0.14, "HISS": 0.24, "HSE06, relaxed": -0.12}, {"member": "cell 5, site 86", "note": "Its trapped form is shallow in r²SCAN.", "r²SCAN": -0.33, "HSE06": -0.36, "DD-PBE0": -0.36, "HISS": -0.13, "HSE06, relaxed": -0.37}, {"member": "cell 6, site 109", "note": "Its trapped form is shallow in r²SCAN.", "r²SCAN": -0.34, "HSE06": -0.36, "DD-PBE0": -0.36, "HISS": -0.14, "HSE06, relaxed": -0.36}, {"member": "cell 6, site 113", "note": "Its trapped form is shallow in r²SCAN.", "r²SCAN": -0.25, "HSE06": -0.1, "DD-PBE0": -0.11, "HISS": 0.29, "HSE06, relaxed": -0.09}, {"member": "cell 6, site 135", "note": "Its trapped form is shallow in r²SCAN.", "r²SCAN": -0.47, "HSE06": -0.76, "DD-PBE0": -0.74, "HISS": -0.86, "HSE06, relaxed": -0.77}], "agreement": {"margin": 0.05, "all methods": {"on_each_member's_sign": {"agree": 14, "disagree": 4}, "on_each_pair's_order": {"agree": 115, "disagree": 23, "too_close_to_tell": 15}}, "HSE06 against r²SCAN": {"on_each_member's_sign": {"agree": 17, "disagree": 1}, "on_each_pair's_order": {"agree": 125, "disagree": 7, "too_close_to_tell": 21}, "mean_difference": -0.0472, "mean_absolute_difference_as_percent_of_the_mean_size": 21.9, "mean_absolute_difference_in_changes_between_members_as_percent_of_their_mean_size": 36.8}, "DD-PBE0 against r²SCAN": {"on_each_member's_sign": {"agree": 17, "disagree": 0, "too_close_to_tell": 1}, "on_each_pair's_order": {"agree": 127, "disagree": 6, "too_close_to_tell": 20}, "mean_difference": -0.0461, "mean_absolute_difference_as_percent_of_the_mean_size": 20.8, "mean_absolute_difference_in_changes_between_members_as_percent_of_their_mean_size": 34.7}, "HISS against r²SCAN": {"on_each_member's_sign": {"agree": 14, "disagree": 3, "too_close_to_tell": 1}, "on_each_pair's_order": {"agree": 116, "disagree": 23, "too_close_to_tell": 14}, "mean_difference": 0.134, "mean_absolute_difference_as_percent_of_the_mean_size": 50.4, "mean_absolute_difference_in_changes_between_members_as_percent_of_their_mean_size": 80.2}, "HSE06, relaxed against r²SCAN": {"on_each_member's_sign": {"agree": 15, "disagree": 1}, "on_each_pair's_order": {"agree": 98, "disagree": 3, "too_close_to_tell": 19}, "mean_difference": -0.0725, "mean_absolute_difference_as_percent_of_the_mean_size": 21.2, "mean_absolute_difference_in_changes_between_members_as_percent_of_their_mean_size": 33.6}}}, {"quantity": "the barrier of the lowest hop found at charge −1 (H moves among the metals), in eV"}, {"quantity": "the barrier of the lowest hop found at charge +1 (the proton moves to another O), in eV"}]}